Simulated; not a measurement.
{"formula": "Ir2GaAl3", "space_group": "Pmc2_1", "property": "Bader charges", "method": {"name": "r²SCAN, with Bader's analysis of the density", "program": "our DFT code", "known_error": "In our tests on over 100 crystals, our DFT code's and VASP's mean charges of an element differed by 0.01 e in the median, and by about 0.3 e at most, in perchlorates, where our DFT code's match a calculation with all the electrons."}, "notes": ["Sites are numbered by element in the order of the structure's list, and are given only where an element's atoms differ by 0.05 e or more.", "A Bader charge is not an oxidation state: in a salt it's usually smaller, and in an alloy it also counts how the atoms share the space.", "Our own script averages the atoms' charges, and gives any maximum of the density on a bond between two like atoms of a non-metal or metalloid to those atoms.", "Electrons between the atoms, as in an electride, count as an atom's unless the density has a maximum there.", "The values leave out spin–orbit coupling."], "structure": {"cell": {"a": 3.866, "b": 8.104, "c": 5.672}, "sites": [["Ir", "2a", 0, 0.084, 0], ["Ir", "2b", 0.5, 0.4108, 0.4921], ["Ga", "2a", 0, 0.3977, 0.8081], ["Al", "2a", 0, 0.2206, 0.3997], ["Al", "2b", 0.5, 0.0971, 0.6856], ["Al", "2b", 0.5, 0.2811, 0.0922]], "relaxed_in": "r²SCAN", "starting_structure": "a calculated one from the Alexandria database"}, "values": {"mean_charges_e": {"Ir": -3.25, "Ga": 0.41, "Al": 2.03}, "charges_of_unlike_sites_e": {"Ir1": -3.63, "Ir2": -2.88, "Al1": 2.09, "Al2": 1.94, "Al3": 2.07}, "mean_basin_volumes_Å3": {"Ir": 29.2, "Ga": 13.3, "Al": 5.7}}, "ground_state": {"method": "r²SCAN", "program": "our DFT code", "energy_above_hull_meV_per_atom": 42, "magnetic_order": "none"}, "run_times": {"this_property": ["Our DFT code, r²SCAN single point with Bader charges (12 atoms, 490 k-points): 68 s on 4 vCPUs (AMD EPYC)."]}}